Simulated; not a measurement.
{"formula": "La4Ge3S12", "space_group": "R3c", "property": "phonon spectrum", "method": {"name": "harmonic phonons by finite displacements in r²SCAN", "program": "The DFT code for the forces and phonopy 4.13 for the interpolation, with our own scripts for the force constants and sums", "known_error": "In our tests of r²SCAN on insulators without moments, the highest optical frequency at Γ, without any longitudinal shift, was typically 1.3% from the measured one (91 crystals) and the entropy at 298 K 1.2% (62), with nine in ten within about 6 and 4%, but one soft polar mode was 30% too low."}, "notes": ["The force constants are from frozen waves at 4 distinct wavevectors, on a superlattice that is at least 16 Å across.", "The LO–TO splitting is from Born charges and ε∞ found by perturbation theory with r²SCAN.", "The optical frequencies at Γ are without the shift of the longitudinal modes.", "The sums over the modes are given whether or not the crystal survives to each temperature, and leave out anharmonicity and thermal expansion.", "An instability between the calculated wavevectors could be missed, as could a weak one to a uniform strain.", "The Debye temperature is that of a Debye spectrum with the same mean frequency, and can lie far from the usual one, which rests on the sound waves.", "The dispersion's lines are in the reciprocal axes of the conventional cell, and run from Γ up to the wave that doubles the primitive cell. A point with * is interpolated, which is least sure for the lowest branches, and can make a real mode imaginary. At ζ = 0 the longitudinal modes have their shift for that direction. Only the lowest and the highest modes are listed, and … stands for the rest.", "Wavevectors q are in the reciprocal axes of the conventional cell. After ≡ comes the shortest equivalent one.", "The remaining notes are on the crystal's structure and ground state.", "The gap in r²SCAN is typically 20 to 30% too narrow, by our tests."], "values": {"has_imaginary_modes": false, "highest_frequency_cm-1": 422, "optical_frequencies_at_gamma_cm-1": [22, 22, 45, 45, 48, 56, 58, 58, 59, 69, 69, 77, 78, 80, 80, 88, 88, 91, 94, 95, 95, 97, 97, 100, 103, 103, 111, 116, 116, 116, 120, 120, 121, 123, 123, 128, 131, 133, 133, 134, 134, 135, 144, 144, 153, 159, 159, 166, 169, 171, 171, 178, 178, 179, 180, 182, 182, 189, 189, 198, 198, 200, 203, 210, 210, 215, 217, 217, 219, 224, 224, 231, 233, 233, 236, 236, 238, 242, 253, 253, 255, 262, 262, 262, 271, 280, 280, 360, 360, 365, 366, 366, 367, 369, 369, 372, 375, 375, 379, 390, 392, 396, 396, 397, 397, 408, 408, 411, 411, 412, 416], "highest_longitudinal_frequency_at_gamma_cm-1": 422, "frequencies_at_zone_boundary_cm-1": {"q = (0, 1/2, 1) ≡ (1/2, 1/2, 0)": [24, 28, 28, 35, 39, 41, 43, 43, 54, 58, 60, 63, 66, 67, 70, 72, 82, 82, 87, 89, 91, 91, 94, 96, 98, 99, 106, 106, 108, 110, 114, 115, 117, 118, 120, 121, 126, 126, 128, 131, 132, 134, 135, 135, 139, 142, 143, 148, 158, 161, 164, 169, 170, 174, 175, 176, 181, 182, 182, 188, 192, 194, 195, 195, 201, 203, 208, 210, 216, 218, 218, 219, 225, 226, 231, 234, 235, 236, 237, 239, 250, 252, 255, 260, 261, 263, 268, 275, 281, 285, 360, 360, 365, 366, 367, 369, 370, 372, 372, 375, 377, 379, 391, 391, 396, 398, 399, 400, 407, 408, 410, 416, 417, 420], "q = (1/2, 0, 1/2)": [41, 41, 44, 44, 49, 49, 54, 54, 58, 58, 67, 67, 74, 74, 78, 78, 85, 85, 87, 87, 92, 92, 94, 94, 98, 98, 100, 100, 105, 105, 109, 109, 118, 118, 120, 120, 123, 123, 129, 129, 131, 131, 136, 136, 140, 140, 142, 142, 164, 164, 166, 166, 171, 171, 175, 175, 180, 180, 187, 187, 193, 193, 196, 196, 202, 202, 210, 210, 212, 212, 218, 218, 224, 224, 232, 232, 238, 238, 242, 242, 246, 246, 254, 254, 272, 272, 274, 274, 276, 276, 362, 362, 363, 363, 369, 369, 372, 372, 375, 375, 377, 377, 389, 389, 396, 396, 400, 400, 408, 408, 413, 413, 417, 417], "q = (0, 0, 3/2) ≡ (0, 1, 1/2)": [46, 46, 46, 46, 46, 46, 60, 60, 60, 60, 66, 66, 73, 73, 73, 73, 75, 75, 86, 86, 86, 86, 94, 94, 102, 102, 102, 102, 108, 108, 114, 114, 114, 114, 118, 118, 127, 127, 130, 130, 130, 130, 138, 138, 141, 141, 141, 141, 167, 167, 167, 167, 167, 167, 179, 179, 179, 179, 187, 187, 192, 192, 192, 192, 202, 202, 210, 210, 210, 210, 214, 214, 232, 232, 234, 234, 234, 234, 242, 242, 242, 242, 257, 257, 273, 273, 273, 273, 278, 278, 363, 363, 363, 363, 369, 369, 372, 372, 372, 372, 378, 378, 390, 390, 397, 397, 397, 397, 413, 413, 414, 414, 414, 414]}, "dispersion_cm-1": {"(ζ, 0, 0)": {"ζ = 0": [0, 0, 0, 22, 29, 45, 45, 48, 56, 58, 59, 59, 69, 69, 77, 78, 80, 81, "…", 409, 411, 412, 416, 422], "ζ = 3/4*": [25, 25, 30, 31, 39, 39, 45, 45, 54, 58, 59, 61, 66, 66, 69, "…", 408, 409, 416, 417, 420], "ζ = 3/2": [24, 28, 28, 35, 39, 41, 43, 43, 54, 58, 60, 63, 66, 67, 70, 72, "…", 408, 410, 416, 417, 420]}, "(ζ, ζ, 0)": {"ζ = 0": [0, 0, 0, 22, 29, 45, 45, 48, 56, 58, 59, 59, 69, 69, 77, 78, 80, 81, "…", 409, 411, 412, 416, 422], "ζ = 1/3*": [22, 24, 26, 30, 38, 42, 44, 45, 54, 58, 59, 60, 64, 66, 69, "…", 408, 410, 415, 417, 421], "ζ = 1/2": [24, 28, 28, 35, 39, 41, 43, 43, 54, 58, 60, 63, 66, 67, 70, 72, "…", 408, 410, 416, 417, 420]}, "(0, 0, ζ)": {"ζ = 0": [0, 0, 0, 22, 22, 45, 45, 48, 58, 58, 59, 62, 69, 69, 77, 78, 80, 80, 88, 88, 91, 94, 95, 95, "…", 405, 408, 408, 411, 411, 416, 418], "ζ = 3/4*": [31, 38, 38, 41, 44, 44, 47, 47, 52, 60, 60, 63, 65, 65, 80, 80, 83, 83, 87, 88, 94, 94, 95, "…", 400, 407, 409, 409, 416, 416, 420], "ζ = 3/2": [46, 46, 46, 46, 46, 46, 60, 60, 60, 60, 66, 66, 73, 73, 73, 73, 75, 75, 86, 86, 86, 86, 94, 94, 102, 102, 102, 102, 108, 108, 114, 114, 114, 114, 118, 118, 127, 127, 130, 130, 130, 130, 138, 138, 141, 141, 141, 141, "…", 378, 378, 390, 390, 397, 397, 397, 397, 413, 413, 414, 414, 414, 414]}}, "density_of_states": {"bin_width_cm-1": 25, "percent_of_modes": [0, 6, 7, 10, 10, 10, 6, 8, 8, 8, 6, 2, 0, 0, 9, 6, 6]}, "mean_frequency_cm-1": 200, "mean_frequency_by_element_cm-1": {"La": 98, "Ge": 211, "S": 232}, "debye_temperature_of_the_mean_frequency_K": 384, "widest_gap_cm-1": 73, "branch_groups": [{"branches": 90, "range_cm-1": [0, 287], "kinetic_energy_percent": {"S": 59, "La": 27, "Ge": 14}}, {"branches": 12, "range_cm-1": [360, 382], "kinetic_energy_percent": {"S": 86, "Ge": 14}}, {"branches": 12, "range_cm-1": [389, 422], "kinetic_energy_percent": {"S": 69, "Ge": 31}}], "zero_point_energy_meV_per_atom": 37.3, "vibrational_free_energy_meV_per_atom": {"50 K": 37, "100 K": 33, "200 K": 15, "298 K": -14, "600 K": -142, "1000 K": -371}, "vibrational_entropy_J_per_K_mol_atoms": {"50 K": 4.0, "100 K": 11.1, "200 K": 23.2, "298 K": 31.9, "600 K": 48.4, "1000 K": 60.9}, "isochoric_heat_capacity_J_per_K_mol_atoms": {"50 K": 6.9, "100 K": 14.0, "200 K": 20.5, "298 K": 22.6, "600 K": 24.3, "1000 K": 24.7}, "isochoric_specific_heat_at_298_K_J_per_g_K": 0.372, "mean_on_site_force_constant_N_per_m": {"La": 105, "Ge": 261, "S": 123}, "rms_displacement_along_one_axis_at_298_K_Å": {"La": 0.117, "Ge": 0.096, "S": 0.114}, "rms_displacement_along_one_axis_at_0_K_Å": {"La": 0.041, "Ge": 0.041, "S": 0.055}, "rms_displacement_by_axis_at_298_K_Å": {"La": {"c": 0.118, "perpendicular to c": 0.117}, "Ge": {"c": 0.097, "perpendicular to c": 0.095}, "S": {"c": 0.111, "perpendicular to c": 0.116}}}, "structure": {"cell": {"a": 19.599, "c": 8.142}, "sites": [["La", "6a", 0, 0, 0], ["La", "18b", 0.0032, 0.2311, 0.2056], ["Ge", "18b", 0.1462, 0.4667, 0.3222], ["S", "18b", 0.0633, 0.3946, 0.5182], ["S", "18b", 0.0857, 0.2011, 0.501], ["S", "18b", 0.1242, 0.0606, 0.7506], ["S", "18b", 0.1539, 0.3794, 0.1645]], "relaxed_in": "r²SCAN", "starting_structure": "a calculated one from the Materials Project"}, "ground_state": {"method": "r²SCAN", "program": "dft", "energy_above_hull_meV_per_atom": 0, "magnetic_order": "none"}, "notes_on_the_results": {"notes": ["The zone's boundary is listed only where a wave doubles the cell. The softest mode there has 70% of its kinetic energy on La and 20% on S. La moves furthest."]}, "run_times": {"this_property": ["r²SCAN single point, 172 runs: from 26 s (38 atoms, 32 k-points) to 2.4 min (76 atoms, 16 k-points) on 16 vCPUs, summing to 3.0 h.", "r²SCAN DFPT permittivity and Born charges with their ground state (38 atoms, 20 k-points, further k-points of its own for the field's response): 82 s on 16 vCPUs (AMD EPYC).", "phonopy, phonon spectrum and thermal properties from given force constants (38 atoms): 8 s on 4 vCPUs (AMD EPYC).", "phonopy, phonon density of states from given force constants (38 atoms): 4 s on 4 vCPUs (AMD EPYC).", "phonopy, phonon dispersion from given force constants (38 atoms): 3 s on 4 vCPUs (AMD EPYC).", "Together these used 48 vCPU-hours."]}}